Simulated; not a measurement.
{"step": "Al(CH3CH(CH2)CH3)Cl* → Al(CH3CH(CH2)CH3)* + Cl*", "abbreviations": {"CH3CH(CH2)CH3": "isobutyl, C4H9"}, "face": "Ni₂Al₃(10-11)", "about": "Part of a network of reactions for the thermal atomic layer deposition of Ni2Al3 on itself. The slab was cut from the crystal at rev-vdW-DF2's lattice (a = 4.023, c = 4.895 Å), and is 8.5 Å thick, with its lowest 56% of atoms held and Al outermost. In rev-vdW-DF2 it had the lowest surface energy of 27 endings of 9 low-index faces that aren't polar, each in its smallest cell, at chemical potentials midway between those of the film's equilibria with its two neighbouring solids. In rev-vdW-DF2's tests of this slab with Cl, CO and an adatom, a finer k-mesh than the energies' moved an energy of adsorption by up to 0.01 eV (0.9%), a wider cell (where the site was the same) by 0.01 eV (0.9%), and more held layers by 0.04 eV (2.9%), where the percentages are of those energies' mean size.", "method": "Plane-wave PAW DFT in our DFT code. rev-vdW-DF2 made the structures and vibrations, from starts that learned potentials proposed, and r²SCAN+rVV10, optB88-vdW and RPBE are single points on those structures. optB88-vdW is close kin to rev-vdW-DF2, so their agreement shows little, and RPBE has no dispersion, so it binds large fragments too weakly. A star marks what is adsorbed. Each fragment is alone in its cell on a clean face, where a film that grows is crowded and rough. Energies are electronic, with no zero-point energy unless they say so. The slab is Al60Ni30, with its lowest 50 atoms held, in a cell of 1.21 nm² by 27.5 Å, with a dipole correction. Its k-mesh is 2×2 shifted for structures and 3×3 for energies, which are extrapolated from a Gaussian smearing of 0.2 eV. Each energy had a search for lower electronic states. rev-vdW-DF2's also tested for a magnet, and the other methods have spin only where it found one. Wavenumbers are with the slab held still, so by the reduced mass the stretch of a bond to one of its atoms is too low, by up to about half where that atom is much the lighter. Reactants and products are each at their lowest found, and apart, from runs that aren't among those timed here. Atoms count as bonded within 1.22 times the sum of their covalent radii plus 0.1 Å, and hollows of different stacking aren't told apart.", "search": "The learned potential PET-MAD began 18 scans and 40 guesses with the bonds half made, and refined the lowest, which it also tried at 24 other places. Another learned potential climbed from 32 copies of the lowest tops. DFT tried 4 of the lowest paths, and a lower one may exist. Moves between sites and conformers are taken to be faster than the step. One calculator jumped between all these structures, which is the likely cause of any warning on its trajectory's energy.", "known_errors": ["Against 15 barriers of small molecules on Ru, Rh, Ir and NiAl, derived from measurements (three are those of functionals that match molecular beams, one of them RPBE), the mean absolute error was 0.41 eV (46% of the mean size) in rev-vdW-DF2, 0.50 (55%) in r²SCAN+rVV10, 0.35 (39%) in optB88-vdW and 0.16 (18%) in RPBE. On average rev-vdW-DF2 put the 7 from the gas 0.56 eV (77%) too low, the 5 splittings on the surface 0.29 eV (31%) too low and the 3 recombinations 0.28 eV (22%) too high. In rev-vdW-DF2, 29 differences between them of over 0.2 eV (0.87 on average) were 58% off, and 86% had the right sign. So rev-vdW-DF2 missed our pass mark (0.2 eV and 25%, with differences under 50% off and 85% right in sign). RPBE met it. Trends between faces are barely tested. No measured case had a halogen, a precursor or a large ligand, or was on Mo or a silicide.", "In all 26 whole reactions that were checked against tabulated enthalpies (of metal halides, carbonyls and RuO₄), all four methods put the way from the gaseous precursor to the film too far uphill, by a mean 1.6 to 1.9 eV a molecule (47% to 57% of the mean size). Their spread doesn't show this error, and how it's shared among the steps is unknown.", "A random 162 steps were searched again on PET-MAD alone, about three times as hard and from another seed. In rev-vdW-DF2 its top was over 0.1 eV lower (about 14% of a typical barrier) in 24, and that much higher in 11. Only 10 of the lower ones were converged saddles that lead to the products, and those were at most 0.5 eV lower.", "As a test of the program alone, VASP made r²SCAN+rVV10 single points on the same structures for 1099 steps of smaller fragments without spin. Its barriers differed from our DFT code's by a mean 0.004 eV (0.6% of their mean size), and by at most 0.03."], "outcome": "The top is a saddle that was converged on DFT's forces, with a negative curvature along its mode. DFT relaxations from its two sides gave the structures before and after it. Those could stop at 0.05 eV/Å, so either may be a shelf and no true minimum.", "top_above_the_reactants_eV": {"rev-vdW-DF2": 0.04, "r²SCAN+rVV10": 0.07, "optB88-vdW": 0.02, "RPBE": -0.04, "range": "0.11 eV, of values near zero (0.05 eV without RPBE)"}, "reaction_energy_eV": {"rev-vdW-DF2": -0.47, "r²SCAN+rVV10": -0.5, "optB88-vdW": -0.48, "RPBE": -0.57, "range": "0.10 eV, 20% of their mean size (0.03 eV without RPBE)", "signs": "agree"}, "rates": {"about": "By transition-state theory, at kT/h over the highest in free energy of the top and the two sides, with no tunnelling, diffusion or count of equivalent paths. Where two fragments meet, a constant is per site, and is to be multiplied by both coverages. The adsorbate's atoms vibrate harmonically on a rigid slab, with imaginary modes and those under 50 cm⁻¹ raised to that, which understates the entropy of what is loosely bound.", "°C": [200, 300, 400], "forward": {"rev-vdW-DF2_zero_point_change_to_the_top_eV": 0.0, "rev-vdW-DF2_prefactor_over_the_top_at_300_°C_per_s": "2.8e+12", "log10_rate_constant_per_s": {"rev-vdW-DF2": [12.0, 12.1, 12.2], "r²SCAN+rVV10": [11.7, 11.8, 11.9], "optB88-vdW": [12.2, 12.3, 12.3], "RPBE": [12.9, 12.8, 12.8], "range": [1.2, 1.0, 0.9], "range_without_RPBE": [0.5, 0.5, 0.4]}}, "backward": {"rev-vdW-DF2_zero_point_change_to_the_top_eV": 0.0, "rev-vdW-DF2_prefactor_over_the_top_at_300_°C_per_s": "3.8e+12", "log10_rate_constant_per_s": {"rev-vdW-DF2": [7.2, 8.2, 8.8], "r²SCAN+rVV10": [6.6, 7.6, 8.4], "optB88-vdW": [7.3, 8.3, 8.9], "RPBE": [6.9, 7.9, 8.6], "range": [0.7, 0.7, 0.5], "range_without_RPBE": [0.7, 0.7, 0.5]}}}, "in_rev-vdW-DF2": {"apart": {"Al(CH3CH(CH2)CH3)Cl*": "Al to 4 Al; Cl to 1 Al", "Al(CH3CH(CH2)CH3)*": "Al to 4 Al", "Cl*": "Cl to 2 Al"}, "along_the_path": {"before": {"eV_against_the_top_on_the_structures_mesh": -0.06, "parting_Al1–Cl15_Å": 2.42, "bonded": "Al to 4 Al; Cl to 1 Al"}, "top": {"eV_against_the_top_on_the_structures_mesh": 0.0, "parting_Al1–Cl15_Å": 2.88, "bonded": "Al to 4 Al; Cl to 1 Al"}, "after": {"eV_against_the_top_on_the_structures_mesh": -0.32, "parting_Al1–Cl15_Å": 4.3, "bonded": "Al to 4 Al; Cl to 1 Al"}}, "at_the_top": {"bonds_to_the_slab_Å": {"Al1–Al(s)": [2.59, 2.68, 2.68, 2.79], "Cl15–Al(s)": [2.27]}, "own_bonds_Å": {"Al1–C2": 1.99, "C2–C5": 1.54, "C5–C7": 1.53, "C5–C11": 1.53}, "bader_charge_e": -0.46, "bader_charges_e": {"Al1": 1.08, "C2": -0.65, "C5": 0.09, "C7": 0.02, "C11": 0.01, "Cl15": -0.85}, "work_function_eV": {"clean": 3.87, "with_it": 4.16}, "largest_move_of_a_slab_atom_Å": 0.36, "wavenumbers_cm-1": "22i 29 54 58 64 101 105 158 193 204 234 250 261 344 363 476 593 646 784 895 939 944 991 1001 1146 1161 1176 1284 1311 1339 1355 1389 1424 1431 1438 1449 2865 2890 2900 2923 2963 2966 2972 2998 3000", "structure_Å": "Al1 0.00 0.00 1.95; C2 -0.03 -0.23 3.93; H3 1.02 -0.11 4.26; H4 -0.59 0.63 4.34; C5 -0.61 -1.56 4.44; H6 -0.53 -1.55 5.55; C7 -2.10 -1.70 4.10; H8 -2.68 -0.85 4.48; H9 -2.23 -1.74 3.00; H10 -2.52 -2.62 4.52; C11 0.18 -2.77 3.94; H12 0.09 -2.86 2.84; H13 1.26 -2.67 4.18; H14 -0.18 -3.70 4.39; Cl15 1.47 2.45 2.37; Al(s) 1.72 -0.83 0.06; Al(s) -1.56 1.13 0.08; Al(s) 1.11 1.88 0.20; Al(s) -0.95 -1.57 0.12"}}, "notes": ["In RPBE the top lies below the reactants or the products, so the barrier is only the rise to the higher of those."], "run_times": ["a search for a fragment's poses with the learned potential PET-MAD (105 atoms): 1,529 s on 16 vCPUs (Intel Xeon).", "a search for a step's saddles with the learned potential PET-MAD (105 atoms): 1,250 s on 16 vCPUs (Intel Xeon).", "rev-vdW-DF2 search for a saddle and its ends in our DFT code, with the learned potential PET-MAD choosing the steps, 2 runs (105 atoms): 602 to 3,951 s each on 16 vCPUs (Intel Xeon).", "rev-vdW-DF2 relaxation of a slab in our DFT code (90 atoms): 31 s on 16 vCPUs (AMD EPYC).", "rev-vdW-DF2 single point on a slab in our DFT code, with a search for lower electronic states, 3 runs (90 to 105 atoms): 22 to 590 s each on 16 vCPUs (AMD EPYC, Intel Xeon).", "r²SCAN+rVV10 single point on a slab in our DFT code, with a search for lower electronic states, 2 runs (90 to 105 atoms): 202 to 209 s each on 16 vCPUs (Intel Xeon).", "optB88-vdW single point on a slab in our DFT code, with a search for lower electronic states, 2 runs (90 to 105 atoms): 123 to 131 s each on 16 vCPUs (Intel Xeon).", "RPBE single point on a slab in our DFT code, with a search for lower electronic states, 2 runs (90 to 105 atoms): 99 to 205 s each on 16 vCPUs (Intel Xeon).", "searches for saddles and their ends with a learned potential, and not DFT (105 atoms): 25 s on one shared H100.", "rev-vdW-DF2 force constants of an adsorbate by finite differences in our DFT code, 3 runs (105 atoms): 753 to 1,702 s each on 16 vCPUs (AMD EPYC, Intel Xeon)."]}